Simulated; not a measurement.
{"formula": "Zn", "space_group": "P6_3/mmc", "property": "the optical frequencies, with the atoms that move in each", "method": {"name": "lattice dynamics at Γ, starting from the crystal as relaxed in HSE06+D3", "program": "our DFT code", "run_in": "HSE06+D3", "as_run": ["Our DFT code calculated the vibrations at Γ from displacements in HSE06+D3, for the relaxed crystal. No second code here has checked a metal's vibrations in a hybrid."], "in_general": "The harmonic frequencies at the zone centre of the primitive cell are calculated in the ground state's own method and magnetic order, for a metal or an insulator. They leave out the longitudinal shift, anharmonicity and the rest of the zone, so they can't show that a crystal is stable. Against 15 or more crystals' measurements, r²SCAN's and HSE06's highest frequency was typically 2 or 3% off, more if soft. Our DFT code gives the force constants, or VASP the forces on displaced atoms, from which our own scripts take them. The scripts impose the crystal's symmetry and the acoustic sum rule, and find the modes."}, "notes": ["Our DFT code calculated the vibrations at Γ from displacements in HSE06+D3, for the relaxed crystal. No second code here has checked a metal's vibrations in a hybrid."], "values": {"lowest_optical_vibration_at_Γ_in_cm⁻¹": 82, "highest_vibration_at_Γ_without_the_longitudinal_shift_in_cm⁻¹": 161}, "structure": {"cell": {"a": 2.595, "c": 4.879}, "sites": [["Zn", "2c", "1/3", "2/3", 0.25]], "relaxed_in": "HSE06+D3", "starting_structure": "a measured one from the Crystallography Open Database"}, "notes_on_the_results": {"notes": ["Optical vibrations at Γ in cm⁻¹: 82 (×2), 161.", "The root mean square of all the frequencies at Γ, with the three acoustic ones as zero, is 81 cm⁻¹."]}, "run_times": {"this_calculation": ["Our DFT code, HSE06+D3 finite-difference Γ-point phonons with their ground state (2 atoms, 8,750 k-points): 3.7 min on 32 vCPUs (AMD EPYC).", "Our DFT code, r²SCAN+rVV10 single point with band energies (2 atoms, 1,800 k-points, bands at 540 k-points): 3 s on 4 vCPUs (AMD EPYC).", "Together these used 2.0 vCPU-hours."]}}